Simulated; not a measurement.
{"formula": "AgV6O15", "space_group": "P-1", "property": "electric field gradients and quadrupole couplings", "method": {"name": "r²SCAN+U (U = 1 eV on V)", "program": "dft", "known_error": "In our tests on 74 crystals, none a known magnet or with a U, 83 quadrupole couplings lay typically 10% from the measured ones, but small ones can be far off, and in four salts with nearly degenerate d orbitals Fe's Mössbauer splittings were mostly 1.6 to 3 times too large."}, "notes": ["The gradients are for atoms at rest. Vzz is the tensor's principal value of largest size. A coupling is the size of eQVzz/h, for the isotope's tabulated quadrupole moment Q (Stone, IAEA, INDC(NDS)-0833, 2021). A site's number counts its element's sites in the structure's order.", "The gradients are those of the magnetic state, whose order, uneven filling of the orbitals or slight distortion can give a site a gradient or an asymmetry that the structure's symmetry forbids. Where it makes a site's atoms differ, the largest is given. An NQR line leaves out the hyperfine field of that order, which would split it.", "The remaining notes are on the crystal's structure and ground state.", "r²SCAN+U can choose the wrong magnetic order, or give one to a crystal that really has none."], "caution": "Some of these results are doubtful; see the notes after them.", "structure": {"cell": {"a": 7.174, "b": 7.91, "c": 10.066, "alpha": 70.26, "beta": 90.02, "gamma": 76.86}, "sites": [["Ag", "2i", 0.2495, 0.0021, 0.4031], ["V", "2i", 0.079, 0.6773, 0.896], ["V", "2i", 0.1052, 0.5781, 0.5887], ["V", "2i", 0.1914, 0.2351, 0.8804], ["V", "2i", 0.3079, 0.7685, 0.1156], ["V", "2i", 0.394, 0.4233, 0.4099], ["V", "2i", 0.4183, 0.3206, 0.1052], ["O", "2i", 0.0146, 0.876, 0.7763], ["O", "2i", 0.0491, 0.7993, 0.5247], ["O", "2i", 0.0666, 0.7322, 0.0746], ["O", "2i", 0.1179, 0.5285, 0.776], ["O", "2i", 0.1285, 0.4859, 0.426], ["O", "2i", 0.1575, 0.3758, 0.0546], ["O", "2i", 0.1957, 0.2191, 0.7277], ["O", "2i", 0.2501, 1.0003, 0.0011], ["O", "2i", 0.3058, 0.7784, 0.2723], ["O", "2i", 0.3418, 0.6371, 0.9403], ["O", "2i", 0.3706, 0.5173, 0.5724], ["O", "2i", 0.3826, 0.47, 0.2231], ["O", "2i", 0.4327, 0.2681, 0.9253], ["O", "2i", 0.4489, 0.202, 0.4748], ["O", "2i", 0.4546, 0.1215, 0.2238]], "relaxed_in": "r²SCAN+U (U = 1 eV on V)", "starting_structure": "a calculated one from the Materials Project"}, "values": {"sites": {"Ag": {"Vzz_1e21_V_per_m2": -3.29, "asymmetry": 0.59}, "V1": {"Vzz_1e21_V_per_m2": -3.43, "asymmetry": 0.97, "Vzz_axis": "at 70° to its shortest bond (to O)", "isotope": "51V", "quadrupole_coupling_size_MHz": 4.32, "highest_NQR_line_MHz": 0.831}, "V2": {"Vzz_1e21_V_per_m2": 1.8, "asymmetry": 0.06, "Vzz_axis": "towards a neighbouring O", "isotope": "51V", "quadrupole_coupling_size_MHz": 2.26, "highest_NQR_line_MHz": 0.485}, "V3": {"Vzz_1e21_V_per_m2": 4.62, "asymmetry": 0.25, "Vzz_axis": "at 62° to its shortest bond (to O)", "isotope": "51V", "quadrupole_coupling_size_MHz": 5.81, "highest_NQR_line_MHz": 1.24}, "V4": {"Vzz_1e21_V_per_m2": 4.5, "asymmetry": 0.36, "Vzz_axis": "at 60° to its shortest bond (to O)", "isotope": "51V", "quadrupole_coupling_size_MHz": 5.65, "highest_NQR_line_MHz": 1.2}, "V5": {"Vzz_1e21_V_per_m2": 1.66, "asymmetry": 0.09, "Vzz_axis": "towards a neighbouring O", "isotope": "51V", "quadrupole_coupling_size_MHz": 2.08, "highest_NQR_line_MHz": 0.446}, "V6": {"Vzz_1e21_V_per_m2": -4.21, "asymmetry": 0.53, "Vzz_axis": "at 78° to its shortest bond (to O)", "isotope": "51V", "quadrupole_coupling_size_MHz": 5.29, "highest_NQR_line_MHz": 1.1}, "O1": {"Vzz_1e21_V_per_m2": -2.35, "asymmetry": 0.73, "isotope": "17O", "quadrupole_coupling_size_MHz": 1.45, "highest_NQR_line_MHz": 0.402}, "O2": {"Vzz_1e21_V_per_m2": 1.73, "asymmetry": 0.44, "isotope": "17O", "quadrupole_coupling_size_MHz": 1.07, "highest_NQR_line_MHz": 0.311}, "O3": {"Vzz_1e21_V_per_m2": -4.47, "asymmetry": 0.72, "isotope": "17O", "quadrupole_coupling_size_MHz": 2.76, "highest_NQR_line_MHz": 0.765}, "O4": {"Vzz_1e21_V_per_m2": 1.86, "asymmetry": 0.05, "isotope": "17O", "quadrupole_coupling_size_MHz": 1.15, "highest_NQR_line_MHz": 0.344}, "O5": {"Vzz_1e21_V_per_m2": -4.97, "asymmetry": 0.7, "isotope": "17O", "quadrupole_coupling_size_MHz": 3.07, "highest_NQR_line_MHz": 0.855}, "O6": {"Vzz_1e21_V_per_m2": -4.2, "asymmetry": 0.62, "isotope": "17O", "quadrupole_coupling_size_MHz": 2.6, "highest_NQR_line_MHz": 0.732}, "O7": {"Vzz_1e21_V_per_m2": -1.82, "asymmetry": 0.03, "isotope": "17O", "quadrupole_coupling_size_MHz": 1.13, "highest_NQR_line_MHz": 0.338}, "O8": {"Vzz_1e21_V_per_m2": -4.24, "asymmetry": 0.86, "isotope": "17O", "quadrupole_coupling_size_MHz": 2.63, "highest_NQR_line_MHz": 0.71}, "O9": {"Vzz_1e21_V_per_m2": -1.33, "asymmetry": 0.11, "isotope": "17O", "quadrupole_coupling_size_MHz": 0.82, "highest_NQR_line_MHz": 0.245}, "O10": {"Vzz_1e21_V_per_m2": -4.27, "asymmetry": 0.57, "isotope": "17O", "quadrupole_coupling_size_MHz": 2.64, "highest_NQR_line_MHz": 0.75}, "O11": {"Vzz_1e21_V_per_m2": -4.84, "asymmetry": 0.74, "isotope": "17O", "quadrupole_coupling_size_MHz": 3.0, "highest_NQR_line_MHz": 0.827}, "O12": {"Vzz_1e21_V_per_m2": 2.06, "asymmetry": 0.23, "isotope": "17O", "quadrupole_coupling_size_MHz": 1.27, "highest_NQR_line_MHz": 0.378}, "O13": {"Vzz_1e21_V_per_m2": -4.45, "asymmetry": 0.72, "isotope": "17O", "quadrupole_coupling_size_MHz": 2.76, "highest_NQR_line_MHz": 0.764}, "O14": {"Vzz_1e21_V_per_m2": 1.7, "asymmetry": 0.42, "isotope": "17O", "quadrupole_coupling_size_MHz": 1.06, "highest_NQR_line_MHz": 0.307}, "O15": {"Vzz_1e21_V_per_m2": -2.04, "asymmetry": 0.95, "isotope": "17O", "quadrupole_coupling_size_MHz": 1.26, "highest_NQR_line_MHz": 0.337}}}, "ground_state": {"method": "r²SCAN+U", "program": "dft", "energy_above_hull_meV_per_atom": 4, "magnetic_order": "ferromagnetic", "kind_of_order_is_decided_in_this_method": false}, "notes_on_the_results": {"notes": ["By Löwdin's projections, V3's d orbitals hold 3.21 electrons, and dxy + dx²−y² − (dxz + dyz)/2 − dz² is +0.11, with z along the axis of Vzz; V4's d orbitals hold 3.20 electrons, and dxy + dx²−y² − (dxz + dyz)/2 − dz² is +0.10, with z along the axis of Vzz; V6's d orbitals hold 3.21 electrons, and dxy + dx²−y² − (dxz + dyz)/2 − dz² is +0.04, with z along the axis of Vzz. These counts move charge from anions to cations, so they compare only between sites with like neighbours, and to about 0.03 electron. A positive imbalance makes Vzz more positive, but uneven p orbitals, which aren't counted, often outweigh it.", "At Ag, O1, O2, O3, O4, O5, O6, O7, O8, O9, O10, O11, O12, O13, O14 and O15, a coarser mesh of k-points may change the gradient by up to a quarter, or by 0.04 × 10²¹ V/m² where it is small.", "Where the asymmetry is near 1, Vzz's sign and axis say little.", "The remaining notes are on the crystal's structure and ground state.", "The magnetic order is undecided, since the lowest states are too close to rank with confidence.", "The electrons with a U may settle in several states, and this is the lowest that a search found in this cell.", "The ground state's Fermi level lies about 0.5 eV above a gap of about 0.8 eV, with 2 electrons between them for every 44 atoms.", "The crystal comes out as a metal with its U, which suits insulators: a U favours moments, and an order of charges or orbitals that would open a gap can be missed."]}, "run_times": {"this_property": ["r²SCAN+U single point with electric field gradients (44 atoms, 245 k-points, spin-polarised): 5.0 min on 32 vCPUs (Intel Xeon).", "r²SCAN+U single point with electric field gradients (44 atoms, 120 k-points, spin-polarised): 5.3 min on 16 vCPUs (Intel Xeon).", "r²SCAN+U single point (44 atoms, 192 k-points, spin-polarised): 5.0 min on 32 vCPUs (Intel Xeon).", "Together these used 6.8 vCPU-hours."]}}